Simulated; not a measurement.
{"formula": "Fe3Pt12Ga", "space_group": "P4/mmm", "property": "electric field gradients and quadrupole couplings", "method": {"name": "r²SCAN", "program": "dft", "known_error": "These runs use the DFT code's usual PAW data, as the ground state did."}, "notes": ["The gradients are for atoms at rest. Vzz is the tensor's principal value of largest size. A coupling is the size of eQVzz/h, for the isotope's tabulated quadrupole moment Q (Stone, IAEA, INDC(NDS)-0833, 2021). A site's number counts its element's sites in the structure's order.", "Spin–orbit coupling is left out, which can move the gradients at and beside Pt. In our tests it moved some heavy elements' by next to nothing, and Bi's in Bi₂Se₃ by over half.", "The remaining notes are on the crystal's structure and ground state.", "r²SCAN puts the magnetic metals Cr, Fe and Co too low in energy beside many of their compounds, so one that has been made can seem unstable, most of all where that element is among its competing phases.", "r²SCAN can give a metal moments that are too large, or that the real one lacks, and can choose the wrong order."], "caution": "Some of these results are doubtful; see the notes after them.", "structure": {"cell": {"a": 3.884, "c": 15.621}, "sites": [["Fe", "1a", 0, 0, 0], ["Fe", "2g", 0, 0, 0.2501], ["Pt", "1c", 0.5, 0.5, 0], ["Pt", "1d", 0.5, 0.5, 0.5], ["Pt", "2h", 0.5, 0.5, 0.2492], ["Pt", "4i", 0, 0.5, 0.1245], ["Pt", "4i", 0, 0.5, 0.3731], ["Ga", "1b", 0, 0, 0.5]], "relaxed_in": "r²SCAN", "starting_structure": "a calculated one from the Alexandria database"}, "values": {"sites": {"Fe1": {"Vzz_1e21_V_per_m2": 0.83, "asymmetry": 0.09}, "Fe2": {"Vzz_1e21_V_per_m2": 0.55, "asymmetry": 0.98}, "Pt1": {"Vzz_1e21_V_per_m2": -5.82, "asymmetry": 0.02, "Vzz_axis": "along c"}, "Pt2": {"Vzz_1e21_V_per_m2": -12.3, "asymmetry": 0.03, "Vzz_axis": "along c"}, "Pt3": {"Vzz_1e21_V_per_m2": -6.67, "asymmetry": 0.13, "Vzz_axis": "along c"}, "Pt4": {"Vzz_1e21_V_per_m2": -5.8, "asymmetry": 0.15, "Vzz_axis": "at right angles to c"}, "Pt5": {"Vzz_1e21_V_per_m2": -9.92, "asymmetry": 0.07, "Vzz_axis": "at right angles to c"}, "Ga": {"Vzz_1e21_V_per_m2": 0.31, "asymmetry": 0.86, "isotope": "69Ga", "quadrupole_coupling_size_MHz": 1.28, "highest_NQR_line_MHz": 0.715}}}, "ground_state": {"method": "r²SCAN", "program": "dft", "energy_above_hull_meV_per_atom": 4, "magnetic_order": "antiferromagnetic"}, "notes_on_the_results": {"notes": ["By Löwdin's projections in the DFT code, Pt2's d orbitals hold 8.98 electrons, and dxy + dx²−y² − (dxz + dyz)/2 − dz² is +0.05, with z along the axis of Vzz; Pt3's d orbitals hold 8.99 electrons, and dxy + dx²−y² − (dxz + dyz)/2 − dz² is +0.07, with z along the axis of Vzz; Pt5's d orbitals hold 8.98 electrons, and dxy + dx²−y² − (dxz + dyz)/2 − dz² is +0.06, with z along the axis of Vzz. These counts move charge from anions to cations, so they compare only between sites with like neighbours, and to about 0.03 electron. A positive imbalance makes Vzz more positive, but uneven p orbitals, which aren't counted, often outweigh it.", "The gradient at Pt1, Pt2, Pt3, Pt4 and Pt5 is what is left of large parts that cancel.", "At Fe1, Fe2 and Ga, a coarser mesh of k-points may change the gradient by up to a quarter, or by 0.04 × 10²¹ V/m² where it is small.", "We haven't compared a gradient at Pt1, Pt2, Pt3, Pt4 and Pt5 with measurement, so the known error doesn't cover it.", "The gradients are those of the magnetic state, whose order, uneven filling of the orbitals or slight distortion can give a site a gradient or an asymmetry that the structure's symmetry forbids. Where it makes a site's atoms differ, the largest is given. Vzz runs from −5.80 to −3.85 at Pt4. An NQR line leaves out the hyperfine field of that order, which would split it.", "Where the asymmetry is near 1, Vzz's sign and axis say little.", "The remaining notes are on the crystal's structure and ground state.", "In its magnetic order, a distortion strains the crystal by up to 0.5%, which is averaged out in the structure that is given."]}, "run_times": {"this_property": ["r²SCAN single point with electric field gradients (32 atoms, 224 k-points, spin-polarised): 6.0 min on 16 vCPUs (Intel Xeon).", "r²SCAN single point with electric field gradients on a coarser k-mesh as a check (32 atoms, 112 k-points, spin-polarised): 3.0 min on 16 vCPUs (Intel Xeon).", "r²SCAN single point (32 atoms, 576 k-points, spin-polarised): 11 min on 16 vCPUs (Intel Xeon).", "Together these used 5.4 vCPU-hours."]}}